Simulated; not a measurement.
{"material": "amorphous Dy₂Mg₂O₅ on GaN", "family": "amorphous insulators on GaN and silicon carbide", "design": {"channel": "GaN", "host": "Dy", "guest": "Mg", "share": 0.5, "nitrogen": 0}, "what": "one periodic stack of amorphous Dy₂Mg₂O₅ and GaN(0001), with two interfaces", "formula": "Dy26Ga120Mg26H18N120O74", "method": "Quenched from the melt with the learned potential PET-MAD, and partly relaxed in r²SCAN (our DFT code) with the channel's inner planes held. The barriers use this stack's line-up, HSE06 edges for the channel, and dielectric-dependent PBE0 edges for the vibrating glass. The channel is two mirrored halves, whose backs are capped with hydrogen and face each other across a gap.", "check_against_measurements": {"summary": "Barriers for holes were compared with 18 photoemission values from three groups, mostly of simple oxides on GaN. A change of insulator within one group's values was 0.63 eV off, against 1.03 eV for predicting no change, but among the metal oxides alone it was hardly better than predicting no change. Barriers for electrons failed the same check (1.6 eV off, no better than no change), and oxynitrides, the interface's own dipole and the other properties are unchecked.", "properties": {"barrier for holes": {"bar": "missed, with an error in a change of 0.63 eV, where 0.5 was allowed and predicting no change gives 1.03", "least_change_taken_as_resolved": "0.65 eV"}}, "failed": {"barrier for electrons": "an error in a change of 1.63 eV, against a bar of 0.50 and 1.60 for predicting no change"}}, "known_limit": "Against 12 measured cases on GaN and SiC, ten of this method's conduction edges were within about 0.8 eV, as often high as low. MgO's was about 3 eV too low, and that of an oxide of Al and Ti 1.5 eV too high. So a change in the barrier for electrons between insulators was no better than predicting none. Where our DFT code holds a lanthanide's 4f shell in the core, it uses pslibrary's PAW files with an added f projector. That projector was set by agreement with VASP, so a repeat in VASP isn't wholly independent.", "caveats": ["The learned potential treated Dy as Y. DFT has Dy with its 4f shell in the core, so the edges leave out any 4f levels.", "By our own rule, a cell is partly crystallised if its cations' strongest Bragg peak is over half a perfect crystal's. Glassy ones have 0.15 to 0.4 of it, and some lie between.", "The hybrid's gaps of these glasses can miss those of real films by about 2 eV either way. Silica's is 9.9 eV against a measured 8.9 (Afanas'ev and Stesmans, 2000), and MgO's barriers on GaN are 2.3 eV for holes and 0.1 for electrons, against a measured 1.2 and 2.8 (Supardan and colleagues, 2019)."], "against_photoemission": "This very pair wasn't compared. In the check's MgO on GaN, the insulator's conduction edge over the channel's valence edge is 2.91 eV below one group's measured value, and the barrier for holes is 1.12 eV above one group's measured value. This design may miss by another amount.", "quench_ps": 13.8, "partly_crystallised": false, "strongest_bragg_peak_of_the_cations": 0.28, "barriers_ev": {"electrons": 1.701, "holes": 0.731}, "r2scan_gap_at_one_k_point_ev": 2.189, "largest_force_left_ev_angstrom": 0.256, "structure_from_learned_potential": {"lattice_angstrom": [[9.567, 5.524, 0.0], [-9.567, 5.524, 0.0], [0.0, 0.0, 47.278]], "sites_fractional": [["Ga", 0.9998, 0.5032, 0.5837], ["Ga", 0.1661, 0.8335, 0.5955], ["Ga", 0.997, 0.0032, 0.5952], ["Ga", 0.1718, 0.3329, 0.5927], ["Ga", 0.3261, 0.6579, 0.592], ["Ga", 0.3308, 0.1655, 0.5937], ["Ga", 0.5078, 0.5027, 0.5938], ["Ga", 0.6694, 0.8385, 0.5939], ["Ga", 0.495, 0.9923, 0.5955], ["Ga", 0.6609, 0.3266, 0.5937], ["Ga", 0.8308, 0.6627, 0.5935], ["Ga", 0.8315, 0.1694, 0.5945], ["N", 0.1659, 0.6708, 0.5781], ["N", 0.3311, 0.9973, 0.5805], ["N", 0.1634, 0.1638, 0.5798], ["N", 0.3374, 0.4975, 0.5792], ["N", 0.496, 0.8277, 0.5807], ["N", 0.4986, 0.3328, 0.5797], ["N", 0.6706, 0.6714, 0.5797], ["N", 0.835, 0.0058, 0.58], ["N", 0.6624, 0.1606, 0.5805], ["N", 0.8281, 0.4948, 0.579], ["N", 0.9986, 0.8345, 0.5817], ["N", 0.0026, 0.3356, 0.5801], ["Ga", 0.1692, 0.6702, 0.537], ["Ga", 0.3334, 0.9998, 0.5392], ["Ga", 0.1663, 0.1654, 0.5387], ["Ga", 0.3345, 0.4996, 0.5383], ["Ga", 0.5004, 0.8335, 0.5391], ["Ga", 0.4992, 0.3333, 0.5387], ["Ga", 0.6667, 0.6675, 0.5387], ["Ga", 0.8339, 0.0005, 0.5389], ["Ga", 0.6656, 0.1652, 0.5391], ["Ga", 0.8298, 0.4993, 0.5373], ["Ga", 0.0004, 0.8342, 0.5396], ["Ga", 0.0001, 0.3308, 0.5377], ["N", 0.0, 0.5, 0.525], ["N", 0.1667, 0.8333, 0.525], ["N", 0.0, 0.0, 0.525], ["N", 0.1667, 0.3333, 0.525], ["N", 0.3333, 0.6667, 0.525], ["N", 0.3333, 0.1667, 0.525], ["N", 0.5, 0.5, 0.525], ["N", 0.6667, 0.8333, 0.525], ["N", 0.5, 0.0, 0.525], ["N", 0.6667, 0.3333, 0.525], ["N", 0.8333, 0.6667, 0.525], ["N", 0.8333, 0.1667, 0.525], ["Ga", 0.0, 0.5, 0.4836], ["Ga", 0.1667, 0.8333, 0.4836], ["Ga", 0.0, 0.0, 0.4836], ["Ga", 0.1667, 0.3333, 0.4836], ["Ga", 0.3333, 0.6667, 0.4836], ["Ga", 0.3333, 0.1667, 0.4836], ["Ga", 0.5, 0.5, 0.4836], ["Ga", 0.6667, 0.8333, 0.4836], ["Ga", 0.5, 0.0, 0.4836], ["Ga", 0.6667, 0.3333, 0.4836], ["Ga", 0.8333, 0.6667, 0.4836], ["Ga", 0.8333, 0.1667, 0.4836], ["N", 0.1667, 0.6667, 0.47], ["N", 0.3333, 1.0, 0.47], ["N", 0.1667, 0.1667, 0.47], ["N", 0.3333, 0.5, 0.47], ["N", 0.5, 0.8333, 0.47], ["N", 0.5, 0.3333, 0.47], ["N", 0.6667, 0.6667, 0.47], ["N", 0.8333, 1.0, 0.47], ["N", 0.6667, 0.1667, 0.47], ["N", 0.8333, 0.5, 0.47], ["N", 0.0, 0.8333, 0.47], ["N", 1.0, 0.3333, 0.47], ["Ga", 0.1667, 0.6667, 0.4287], ["Ga", 0.3333, 1.0, 0.4287], ["Ga", 0.1667, 0.1667, 0.4287], ["Ga", 0.3333, 0.5, 0.4287], ["Ga", 0.5, 0.8333, 0.4287], ["Ga", 0.5, 0.3333, 0.4287], ["Ga", 0.6667, 0.6667, 0.4287], ["Ga", 0.8333, 1.0, 0.4287], ["Ga", 0.6667, 0.1667, 0.4287], ["Ga", 0.8333, 0.5, 0.4287], ["Ga", 0.0, 0.8333, 0.4287], ["Ga", 1.0, 0.3333, 0.4287], ["N", 0.0, 0.5, 0.4151], ["N", 0.1667, 0.8333, 0.4151], ["N", 0.0, 0.0, 0.4151], ["N", 0.1667, 0.3333, 0.4151], ["N", 0.3333, 0.6667, 0.4151], ["N", 0.3333, 0.1667, 0.4151], ["N", 0.5, 0.5, 0.4151], ["N", 0.6667, 0.8333, 0.4151], ["N", 0.5, 0.0, 0.4151], ["N", 0.6667, 0.3333, 0.4151], ["N", 0.8333, 0.6667, 0.4151], ["N", 0.8333, 0.1667, 0.4151], ["Ga", 0.0, 0.5, 0.3737], ["Ga", 0.1667, 0.8333, 0.3737], ["Ga", 0.0, 0.0, 0.3737], ["Ga", 0.1667, 0.3333, 0.3737], ["Ga", 0.3333, 0.6667, 0.3737], ["Ga", 0.3333, 0.1667, 0.3737], ["Ga", 0.5, 0.5, 0.3737], ["Ga", 0.6667, 0.8333, 0.3737], ["Ga", 0.5, 0.0, 0.3737], ["Ga", 0.6667, 0.3333, 0.3737], ["Ga", 0.8333, 0.6667, 0.3737], ["Ga", 0.8333, 0.1667, 0.3737], ["N", 0.1667, 0.6667, 0.3602], ["N", 0.3333, 1.0, 0.3602], ["N", 0.1667, 0.1667, 0.3602], ["N", 0.3333, 0.5, 0.3602], ["N", 0.5, 0.8333, 0.3602], ["N", 0.5, 0.3333, 0.3602], ["N", 0.6667, 0.6667, 0.3602], ["N", 0.8333, 1.0, 0.3602], ["N", 0.6667, 0.1667, 0.3602], ["N", 0.8333, 0.5, 0.3602], ["N", 0.0, 0.8333, 0.3602], ["N", 1.0, 0.3333, 0.3602], ["H", 0.3333, 1.0, 0.3386], ["H", 0.1667, 0.1667, 0.3386], ["H", 0.3333, 0.5, 0.3386], ["H", 0.5, 0.8333, 0.3386], ["H", 0.6667, 0.6667, 0.3386], ["H", 0.6667, 0.1667, 0.3386], ["H", 0.8333, 0.5, 0.3386], ["H", 0.0, 0.8333, 0.3386], ["H", 1.0, 0.3333, 0.3386], ["Ga", 0.9998, 0.4966, 0.9993], ["Ga", 0.1624, 0.8293, 0.0003], ["Ga", 0.0041, 0.9979, 0.9995], ["Ga", 0.1671, 0.328, 0.0], ["Ga", 0.335, 0.666, 0.009], ["Ga", 0.335, 0.1649, 0.9992], ["Ga", 0.5072, 0.5004, 0.0013], ["Ga", 0.6739, 0.8319, 0.9987], ["Ga", 0.5022, 0.0036, 0.9994], ["Ga", 0.6721, 0.3307, 0.0007], ["Ga", 0.8337, 0.6639, 0.9971], ["Ga", 0.8344, 0.1613, 0.9991], ["N", 0.1664, 0.6637, 0.0142], ["N", 0.3326, 0.9967, 0.0132], ["N", 0.1702, 0.165, 0.0138], ["N", 0.3355, 0.4977, 0.0138], ["N", 0.5042, 0.8344, 0.0126], ["N", 0.5024, 0.3302, 0.0136], ["N", 0.6711, 0.6673, 0.0136], ["N", 0.8364, 0.998, 0.0135], ["N", 0.6698, 0.1632, 0.014], ["N", 0.8363, 0.5006, 0.0133], ["N", 0.9972, 0.8286, 0.0136], ["N", 0.0008, 0.3303, 0.013], ["Ga", 0.164, 0.6663, 0.056], ["Ga", 0.3332, 1.0, 0.0546], ["Ga", 0.167, 0.1656, 0.0548], ["Ga", 0.3334, 0.4971, 0.056], ["Ga", 0.5037, 0.8364, 0.0555], ["Ga", 0.5001, 0.332, 0.0548], ["Ga", 0.6686, 0.6674, 0.0547], ["Ga", 0.8344, 0.0003, 0.0545], ["Ga", 0.6677, 0.1667, 0.0549], ["Ga", 0.8335, 0.5009, 0.0545], ["Ga", 0.9986, 0.8325, 0.0546], ["Ga", 0.9996, 0.3326, 0.0545], ["N", 0.0, 0.5, 0.0685], ["N", 0.1667, 0.8333, 0.0685], ["N", 0.0, 0.0, 0.0685], ["N", 0.1667, 0.3333, 0.0685], ["N", 0.3333, 0.6667, 0.0685], ["N", 0.3333, 0.1667, 0.0685], ["N", 0.5, 0.5, 0.0685], ["N", 0.6667, 0.8333, 0.0685], ["N", 0.5, 0.0, 0.0685], ["N", 0.6667, 0.3333, 0.0685], ["N", 0.8333, 0.6667, 0.0685], ["N", 0.8333, 0.1667, 0.0685], ["Ga", 0.0, 0.5, 0.1099], ["Ga", 0.1667, 0.8333, 0.1099], ["Ga", 0.0, 0.0, 0.1099], ["Ga", 0.1667, 0.3333, 0.1099], ["Ga", 0.3333, 0.6667, 0.1099], ["Ga", 0.3333, 0.1667, 0.1099], ["Ga", 0.5, 0.5, 0.1099], ["Ga", 0.6667, 0.8333, 0.1099], ["Ga", 0.5, 0.0, 0.1099], ["Ga", 0.6667, 0.3333, 0.1099], ["Ga", 0.8333, 0.6667, 0.1099], ["Ga", 0.8333, 0.1667, 0.1099], ["N", 0.1667, 0.6667, 0.1234], ["N", 0.3333, 1.0, 0.1234], ["N", 0.1667, 0.1667, 0.1234], ["N", 0.3333, 0.5, 0.1234], ["N", 0.5, 0.8333, 0.1234], ["N", 0.5, 0.3333, 0.1234], ["N", 0.6667, 0.6667, 0.1234], ["N", 0.8333, 1.0, 0.1234], ["N", 0.6667, 0.1667, 0.1234], ["N", 0.8333, 0.5, 0.1234], ["N", 0.0, 0.8333, 0.1234], ["N", 1.0, 0.3333, 0.1234], ["Ga", 0.1667, 0.6667, 0.1648], ["Ga", 0.3333, 1.0, 0.1648], ["Ga", 0.1667, 0.1667, 0.1648], ["Ga", 0.3333, 0.5, 0.1648], ["Ga", 0.5, 0.8333, 0.1648], ["Ga", 0.5, 0.3333, 0.1648], ["Ga", 0.6667, 0.6667, 0.1648], ["Ga", 0.8333, 1.0, 0.1648], ["Ga", 0.6667, 0.1667, 0.1648], ["Ga", 0.8333, 0.5, 0.1648], ["Ga", 0.0, 0.8333, 0.1648], ["Ga", 1.0, 0.3333, 0.1648], ["N", 0.0, 0.5, 0.1783], ["N", 0.1667, 0.8333, 0.1783], ["N", 0.0, 0.0, 0.1783], ["N", 0.1667, 0.3333, 0.1783], ["N", 0.3333, 0.6667, 0.1783], ["N", 0.3333, 0.1667, 0.1783], ["N", 0.5, 0.5, 0.1783], ["N", 0.6667, 0.8333, 0.1783], ["N", 0.5, 0.0, 0.1783], ["N", 0.6667, 0.3333, 0.1783], ["N", 0.8333, 0.6667, 0.1783], ["N", 0.8333, 0.1667, 0.1783], ["Ga", 0.0, 0.5, 0.2197], ["Ga", 0.1667, 0.8333, 0.2197], ["Ga", 0.0, 0.0, 0.2197], ["Ga", 0.1667, 0.3333, 0.2197], ["Ga", 0.3333, 0.6667, 0.2197], ["Ga", 0.3333, 0.1667, 0.2197], ["Ga", 0.5, 0.5, 0.2197], ["Ga", 0.6667, 0.8333, 0.2197], ["Ga", 0.5, 0.0, 0.2197], ["Ga", 0.6667, 0.3333, 0.2197], ["Ga", 0.8333, 0.6667, 0.2197], ["Ga", 0.8333, 0.1667, 0.2197], ["N", 0.1667, 0.6667, 0.2333], ["N", 0.3333, 1.0, 0.2333], ["N", 0.1667, 0.1667, 0.2333], ["N", 0.3333, 0.5, 0.2333], ["N", 0.5, 0.8333, 0.2333], ["N", 0.5, 0.3333, 0.2333], ["N", 0.6667, 0.6667, 0.2333], ["N", 0.8333, 1.0, 0.2333], ["N", 0.6667, 0.1667, 0.2333], ["N", 0.8333, 0.5, 0.2333], ["N", 0.0, 0.8333, 0.2333], ["N", 1.0, 0.3333, 0.2333], ["H", 0.3333, 1.0, 0.2548], ["H", 0.1667, 0.1667, 0.2548], ["H", 0.3333, 0.5, 0.2548], ["H", 0.5, 0.8333, 0.2548], ["H", 0.6667, 0.6667, 0.2548], ["H", 0.6667, 0.1667, 0.2548], ["H", 0.8333, 0.5, 0.2548], ["H", 0.0, 0.8333, 0.2548], ["H", 1.0, 0.3333, 0.2548], ["Mg", 0.5919, 0.1084, 0.707], ["O", 0.1693, 0.4323, 0.7341], ["Mg", 0.9934, 0.8249, 0.9378], ["O", 0.5005, 0.67, 0.914], ["O", 0.9164, 0.524, 0.751], ["O", 0.2638, 0.6062, 0.6286], ["Mg", 0.7876, 0.0792, 0.7424], ["Mg", 0.818, 0.4891, 0.9373], ["O", 0.0185, 0.2292, 0.6842], ["O", 0.8319, 0.149, 0.9597], ["O", 0.1325, 0.1903, 0.8506], ["O", 0.4672, 0.3314, 0.8447], ["O", 0.9977, 0.7328, 0.7954], ["O", 0.0152, 0.9991, 0.9611], ["O", 0.4859, 0.147, 0.7462], ["Dy", 0.0242, 0.1898, 0.8059], ["O", 0.9027, 0.959, 0.8102], ["O", 0.1073, 0.9037, 0.8528], ["Mg", 0.6254, 0.7047, 0.6533], ["O", 0.1877, 0.4956, 0.9116], ["O", 0.5029, 0.015, 0.9604], ["Dy", 0.2871, 0.0183, 0.7143], ["O", 0.6309, 0.4444, 0.9137], ["O", 0.8555, 0.205, 0.6329], ["O", 0.1553, 0.9766, 0.914], ["Mg", 0.194, 0.3301, 0.8807], ["O", 0.4035, 0.9101, 0.7011], ["Dy", 0.9837, 0.8228, 0.6555], ["Mg", 0.4426, 0.3326, 0.7055], ["Mg", 0.859, 0.9946, 0.9401], ["O", 0.3066, 0.5104, 0.8585], ["Dy", 0.2939, 0.6644, 0.829], ["Mg", 0.1051, 0.2308, 0.7258], ["O", 0.886, 0.4497, 0.6758], ["Mg", 0.3142, 0.9775, 0.9449], ["Dy", 0.6792, 0.8597, 0.8008], ["O", 0.7219, 0.4293, 0.7929], ["O", 0.9938, 0.0089, 0.6356], ["Dy", 0.0008, 0.9929, 0.8808], ["O", 0.7931, 0.7574, 0.7612], ["O", 0.6779, 0.325, 0.962], ["O", 0.7778, 0.2447, 0.7269], ["Dy", 0.3542, 0.4733, 0.9342], ["Mg", 0.3322, 0.2077, 0.7647], ["O", 0.6216, 0.9637, 0.7676], ["O", 0.4597, 0.6927, 0.6727], ["O", 0.4793, 0.6535, 0.8083], ["O", 0.1787, 0.4366, 0.8024], ["O", 0.6959, 0.8715, 0.6321], ["O", 0.6423, 0.3127, 0.6319], ["O", 0.8489, 0.8499, 0.9125], ["Dy", 0.3385, 0.5554, 0.766], ["O", 0.3223, 0.1594, 0.6322], ["O", 0.4704, 0.9749, 0.6343], ["O", 0.0119, 0.6611, 0.9068], ["O", 0.4146, 0.4081, 0.7752], ["Mg", 0.979, 0.7225, 0.835], ["O", 0.3445, 0.165, 0.9595], ["Dy", 0.0207, 0.9279, 0.7754], ["Mg", 0.4791, 0.1479, 0.6472], ["Mg", 0.4825, 0.3086, 0.8863], ["Mg", 0.6908, 0.1814, 0.9382], ["O", 0.2031, 0.1427, 0.7969], ["O", 0.6359, 0.464, 0.7171], ["Mg", 0.3543, 0.5054, 0.647], ["O", 0.5177, 0.5017, 0.9628], ["O", 0.5275, 0.53, 0.6323], ["Dy", 0.8892, 0.4755, 0.8741], ["Mg", 0.6973, 0.173, 0.8131], ["Mg", 0.3122, 0.5355, 0.7018], ["O", 0.317, 0.803, 0.9219], ["O", 0.7129, 0.2758, 0.85], ["O", 0.4755, 0.6608, 0.729], ["O", 0.007, 0.5003, 0.9607], ["O", 0.0267, 0.1619, 0.9103], ["O", 0.8285, 0.6356, 0.6317], ["O", 0.1509, 0.8162, 0.9619], ["O", 0.3747, 0.8104, 0.8645], ["O", 0.2761, 0.7125, 0.7837], ["O", 0.1221, 0.9775, 0.6851], ["Dy", 0.0082, 0.5031, 0.7938], ["O", 0.27, 0.207, 0.7253], ["Dy", 0.2149, 0.8535, 0.8859], ["Mg", 0.6839, 0.671, 0.9309], ["O", 0.9725, 0.103, 0.7547], ["Dy", 0.1875, 0.184, 0.6621], ["Dy", 0.6816, 0.3438, 0.7504], ["O", 0.0642, 0.5905, 0.8396], ["Dy", 0.003, 0.3259, 0.934], ["O", 0.6699, 0.9981, 0.831], ["Dy", 0.5718, 0.0471, 0.8659], ["Dy", 0.7133, 0.4704, 0.6634], ["Dy", 0.0357, 0.404, 0.6517], ["Dy", 0.37, 0.4261, 0.821], ["O", 0.1674, 0.5656, 0.6837], ["Mg", 0.522, 0.3381, 0.947], ["O", 0.3239, 0.3052, 0.908], ["O", 0.1507, 0.8026, 0.6343], ["Mg", 0.8298, 0.6164, 0.7766], ["O", 0.698, 0.9912, 0.7023], ["O", 0.8312, 0.6582, 0.9578], ["Mg", 0.1354, 0.6575, 0.9368], ["O", 0.4582, 0.0685, 0.8124], ["Mg", 0.6634, 0.4104, 0.832], ["Mg", 0.1768, 0.147, 0.9363], ["Mg", 0.3471, 0.6497, 0.8889], ["Dy", 0.984, 0.4441, 0.7164], ["Dy", 0.3165, 0.7798, 0.6582], ["O", 0.6818, 0.8359, 0.9599], ["O", 0.1783, 0.3352, 0.6317], ["Dy", 0.5326, 0.8647, 0.9333], ["O", 0.4926, 0.199, 0.687], ["O", 0.8042, 0.5792, 0.8506], ["Dy", 0.8236, 0.043, 0.6617], ["O", 0.7709, 0.7249, 0.6808], ["O", 0.3433, 0.3969, 0.6814], ["O", 0.3991, 0.0888, 0.8774], ["O", 0.8377, 0.3458, 0.9139], ["O", 0.1772, 0.3261, 0.9613], ["Dy", 0.679, 0.6742, 0.7229], ["Mg", 0.5169, 0.8235, 0.7056], ["Dy", 0.406, 0.9454, 0.7743], ["O", 0.2191, 0.9567, 0.757], ["O", 0.6513, 0.039, 0.9078], ["O", 0.8829, 0.2756, 0.796], ["Dy", 0.299, 0.1029, 0.8355]]}, "structure_after_r2scan": {"lattice_angstrom": [[9.567, 5.524, 0.0], [-9.567, 5.524, 0.0], [0.0, 0.0, 47.278]], "sites_fractional": [["Ga", 0.9995, 0.504, 0.5843], ["Ga", 0.1664, 0.8343, 0.5962], ["Ga", 0.9966, 0.003, 0.595], ["Ga", 0.1706, 0.3342, 0.5927], ["Ga", 0.3258, 0.6596, 0.5926], ["Ga", 0.3301, 0.1669, 0.5935], ["Ga", 0.5071, 0.5043, 0.5943], ["Ga", 0.6689, 0.8381, 0.5938], ["Ga", 0.4953, 0.9941, 0.5963], ["Ga", 0.6602, 0.3278, 0.5941], ["Ga", 0.8317, 0.663, 0.5936], ["Ga", 0.8314, 0.171, 0.5941], ["N", 0.1657, 0.6716, 0.5785], ["N", 0.3315, 0.9986, 0.5808], ["N", 0.1626, 0.1648, 0.5797], ["N", 0.3369, 0.4993, 0.5794], ["N", 0.4958, 0.8294, 0.581], ["N", 0.4982, 0.3346, 0.5798], ["N", 0.6708, 0.6716, 0.5797], ["N", 0.8347, 0.0065, 0.5799], ["N", 0.6617, 0.1619, 0.5806], ["N", 0.8276, 0.4947, 0.579], ["N", 0.9994, 0.8352, 0.5816], ["N", 0.0022, 0.3363, 0.5796], ["Ga", 0.1692, 0.6703, 0.5374], ["Ga", 0.3335, 0.9998, 0.5396], ["Ga", 0.1661, 0.1656, 0.5388], ["Ga", 0.3347, 0.5, 0.5386], ["Ga", 0.5001, 0.8338, 0.5394], ["Ga", 0.4992, 0.3337, 0.539], ["Ga", 0.6668, 0.6674, 0.5389], ["Ga", 0.8339, 0.0007, 0.539], ["Ga", 0.6652, 0.1653, 0.5394], ["Ga", 0.8297, 0.4991, 0.5375], ["Ga", 0.0006, 0.8343, 0.5398], ["Ga", 0.0002, 0.3313, 0.5378], ["N", 0.0, 0.5, 0.525], ["N", 0.1667, 0.8333, 0.525], ["N", 0.0, 0.0, 0.525], ["N", 0.1667, 0.3333, 0.525], ["N", 0.3333, 0.6667, 0.525], ["N", 0.3333, 0.1667, 0.525], ["N", 0.5, 0.5, 0.525], ["N", 0.6667, 0.8333, 0.525], ["N", 0.5, 0.0, 0.525], ["N", 0.6667, 0.3333, 0.525], ["N", 0.8333, 0.6667, 0.525], ["N", 0.8333, 0.1667, 0.525], ["Ga", 0.0, 0.5, 0.4836], ["Ga", 0.1667, 0.8333, 0.4836], ["Ga", 0.0, 0.0, 0.4836], ["Ga", 0.1667, 0.3333, 0.4836], ["Ga", 0.3333, 0.6667, 0.4836], ["Ga", 0.3333, 0.1667, 0.4836], ["Ga", 0.5, 0.5, 0.4836], ["Ga", 0.6667, 0.8333, 0.4836], ["Ga", 0.5, 0.0, 0.4836], ["Ga", 0.6667, 0.3333, 0.4836], ["Ga", 0.8333, 0.6667, 0.4836], ["Ga", 0.8333, 0.1667, 0.4836], ["N", 0.1667, 0.6667, 0.47], ["N", 0.3333, 1.0, 0.47], ["N", 0.1667, 0.1667, 0.47], ["N", 0.3333, 0.5, 0.47], ["N", 0.5, 0.8333, 0.47], ["N", 0.5, 0.3333, 0.47], ["N", 0.6667, 0.6667, 0.47], ["N", 0.8333, 1.0, 0.47], ["N", 0.6667, 0.1667, 0.47], ["N", 0.8333, 0.5, 0.47], ["N", 0.0, 0.8333, 0.47], ["N", 1.0, 0.3333, 0.47], ["Ga", 0.1667, 0.6667, 0.4287], ["Ga", 0.3333, 1.0, 0.4287], ["Ga", 0.1667, 0.1667, 0.4287], ["Ga", 0.3333, 0.5, 0.4287], ["Ga", 0.5, 0.8333, 0.4287], ["Ga", 0.5, 0.3333, 0.4287], ["Ga", 0.6667, 0.6667, 0.4287], ["Ga", 0.8333, 1.0, 0.4287], ["Ga", 0.6667, 0.1667, 0.4287], ["Ga", 0.8333, 0.5, 0.4287], ["Ga", 0.0, 0.8333, 0.4287], ["Ga", 1.0, 0.3333, 0.4287], ["N", 0.0, 0.5, 0.4151], ["N", 0.1667, 0.8333, 0.4151], ["N", 0.0, 0.0, 0.4151], ["N", 0.1667, 0.3333, 0.4151], ["N", 0.3333, 0.6667, 0.4151], ["N", 0.3333, 0.1667, 0.4151], ["N", 0.5, 0.5, 0.4151], ["N", 0.6667, 0.8333, 0.4151], ["N", 0.5, 0.0, 0.4151], ["N", 0.6667, 0.3333, 0.4151], ["N", 0.8333, 0.6667, 0.4151], ["N", 0.8333, 0.1667, 0.4151], ["Ga", 0.0, 0.5, 0.3737], ["Ga", 0.1667, 0.8333, 0.3737], ["Ga", 0.0, 0.0, 0.3737], ["Ga", 0.1667, 0.3333, 0.3737], ["Ga", 0.3333, 0.6667, 0.3737], ["Ga", 0.3333, 0.1667, 0.3737], ["Ga", 0.5, 0.5, 0.3737], ["Ga", 0.6667, 0.8333, 0.3737], ["Ga", 0.5, 0.0, 0.3737], ["Ga", 0.6667, 0.3333, 0.3737], ["Ga", 0.8333, 0.6667, 0.3737], ["Ga", 0.8333, 0.1667, 0.3737], ["N", 0.1667, 0.6667, 0.3602], ["N", 0.3333, 1.0, 0.3602], ["N", 0.1667, 0.1667, 0.3602], ["N", 0.3333, 0.5, 0.3602], ["N", 0.5, 0.8333, 0.3602], ["N", 0.5, 0.3333, 0.3602], ["N", 0.6667, 0.6667, 0.3602], ["N", 0.8333, 1.0, 0.3602], ["N", 0.6667, 0.1667, 0.3602], ["N", 0.8333, 0.5, 0.3602], ["N", 0.0, 0.8333, 0.3602], ["N", 1.0, 0.3333, 0.3602], ["H", 0.3333, 1.0, 0.3386], ["H", 0.1667, 0.1667, 0.3386], ["H", 0.3333, 0.5, 0.3386], ["H", 0.5, 0.8333, 0.3386], ["H", 0.6667, 0.6667, 0.3386], ["H", 0.6667, 0.1667, 0.3386], ["H", 0.8333, 0.5, 0.3386], ["H", 0.0, 0.8333, 0.3386], ["H", 1.0, 0.3333, 0.3386], ["Ga", 0.0001, 0.4995, 0.0004], ["Ga", 0.1628, 0.8319, 0.0002], ["Ga", 0.0047, 0.0001, 0.0001], ["Ga", 0.1674, 0.329, 0.0002], ["Ga", 0.3351, 0.6681, 0.0084], ["Ga", 0.3355, 0.167, 0.9984], ["Ga", 0.509, 0.5021, 0.9999], ["Ga", 0.6715, 0.836, 0.9995], ["Ga", 0.5013, 0.0063, 0.9988], ["Ga", 0.671, 0.3328, 0.9999], ["Ga", 0.8338, 0.6671, 0.9981], ["Ga", 0.8325, 0.1639, 0.9986], ["N", 0.1672, 0.6665, 0.0144], ["N", 0.3327, 0.9996, 0.0131], ["N", 0.1714, 0.1667, 0.014], ["N", 0.3375, 0.5002, 0.013], ["N", 0.5029, 0.8376, 0.0129], ["N", 0.5022, 0.3326, 0.0132], ["N", 0.6695, 0.6696, 0.0135], ["N", 0.8367, 0.0015, 0.0135], ["N", 0.6691, 0.1659, 0.0136], ["N", 0.8349, 0.502, 0.0136], ["N", 0.9977, 0.8309, 0.014], ["N", 0.0007, 0.3316, 0.013], ["Ga", 0.1644, 0.6668, 0.0559], ["Ga", 0.3333, 0.0005, 0.0543], ["Ga", 0.1675, 0.1658, 0.0548], ["Ga", 0.3339, 0.4976, 0.0555], ["Ga", 0.5032, 0.8369, 0.0553], ["Ga", 0.5, 0.3324, 0.0544], ["Ga", 0.668, 0.6674, 0.0545], ["Ga", 0.8345, 0.001, 0.0545], ["Ga", 0.6676, 0.167, 0.0546], ["Ga", 0.8329, 0.5007, 0.0545], ["Ga", 0.9987, 0.8327, 0.0547], ["Ga", 0.9993, 0.3323, 0.0544], ["N", 0.0, 0.5, 0.0685], ["N", 0.1667, 0.8333, 0.0685], ["N", 0.0, 0.0, 0.0685], ["N", 0.1667, 0.3333, 0.0685], ["N", 0.3333, 0.6667, 0.0685], ["N", 0.3333, 0.1667, 0.0685], ["N", 0.5, 0.5, 0.0685], ["N", 0.6667, 0.8333, 0.0685], ["N", 0.5, 0.0, 0.0685], ["N", 0.6667, 0.3333, 0.0685], ["N", 0.8333, 0.6667, 0.0685], ["N", 0.8333, 0.1667, 0.0685], ["Ga", 0.0, 0.5, 0.1099], ["Ga", 0.1667, 0.8333, 0.1099], ["Ga", 0.0, 0.0, 0.1099], ["Ga", 0.1667, 0.3333, 0.1099], ["Ga", 0.3333, 0.6667, 0.1099], ["Ga", 0.3333, 0.1667, 0.1099], ["Ga", 0.5, 0.5, 0.1099], ["Ga", 0.6667, 0.8333, 0.1099], ["Ga", 0.5, 0.0, 0.1099], ["Ga", 0.6667, 0.3333, 0.1099], ["Ga", 0.8333, 0.6667, 0.1099], ["Ga", 0.8333, 0.1667, 0.1099], ["N", 0.1667, 0.6667, 0.1234], ["N", 0.3333, 1.0, 0.1234], ["N", 0.1667, 0.1667, 0.1234], ["N", 0.3333, 0.5, 0.1234], ["N", 0.5, 0.8333, 0.1234], ["N", 0.5, 0.3333, 0.1234], ["N", 0.6667, 0.6667, 0.1234], ["N", 0.8333, 1.0, 0.1234], ["N", 0.6667, 0.1667, 0.1234], ["N", 0.8333, 0.5, 0.1234], ["N", 0.0, 0.8333, 0.1234], ["N", 1.0, 0.3333, 0.1234], ["Ga", 0.1667, 0.6667, 0.1648], ["Ga", 0.3333, 1.0, 0.1648], ["Ga", 0.1667, 0.1667, 0.1648], ["Ga", 0.3333, 0.5, 0.1648], ["Ga", 0.5, 0.8333, 0.1648], ["Ga", 0.5, 0.3333, 0.1648], ["Ga", 0.6667, 0.6667, 0.1648], ["Ga", 0.8333, 1.0, 0.1648], ["Ga", 0.6667, 0.1667, 0.1648], ["Ga", 0.8333, 0.5, 0.1648], ["Ga", 0.0, 0.8333, 0.1648], ["Ga", 1.0, 0.3333, 0.1648], ["N", 0.0, 0.5, 0.1783], ["N", 0.1667, 0.8333, 0.1783], ["N", 0.0, 0.0, 0.1783], ["N", 0.1667, 0.3333, 0.1783], ["N", 0.3333, 0.6667, 0.1783], ["N", 0.3333, 0.1667, 0.1783], ["N", 0.5, 0.5, 0.1783], ["N", 0.6667, 0.8333, 0.1783], ["N", 0.5, 0.0, 0.1783], ["N", 0.6667, 0.3333, 0.1783], ["N", 0.8333, 0.6667, 0.1783], ["N", 0.8333, 0.1667, 0.1783], ["Ga", 0.0, 0.5, 0.2197], ["Ga", 0.1667, 0.8333, 0.2197], ["Ga", 0.0, 0.0, 0.2197], ["Ga", 0.1667, 0.3333, 0.2197], ["Ga", 0.3333, 0.6667, 0.2197], ["Ga", 0.3333, 0.1667, 0.2197], ["Ga", 0.5, 0.5, 0.2197], ["Ga", 0.6667, 0.8333, 0.2197], ["Ga", 0.5, 0.0, 0.2197], ["Ga", 0.6667, 0.3333, 0.2197], ["Ga", 0.8333, 0.6667, 0.2197], ["Ga", 0.8333, 0.1667, 0.2197], ["N", 0.1667, 0.6667, 0.2333], ["N", 0.3333, 1.0, 0.2333], ["N", 0.1667, 0.1667, 0.2333], ["N", 0.3333, 0.5, 0.2333], ["N", 0.5, 0.8333, 0.2333], ["N", 0.5, 0.3333, 0.2333], ["N", 0.6667, 0.6667, 0.2333], ["N", 0.8333, 1.0, 0.2333], ["N", 0.6667, 0.1667, 0.2333], ["N", 0.8333, 0.5, 0.2333], ["N", 0.0, 0.8333, 0.2333], ["N", 1.0, 0.3333, 0.2333], ["H", 0.3333, 1.0, 0.2548], ["H", 0.1667, 0.1667, 0.2548], ["H", 0.3333, 0.5, 0.2548], ["H", 0.5, 0.8333, 0.2548], ["H", 0.6667, 0.6667, 0.2548], ["H", 0.6667, 0.1667, 0.2548], ["H", 0.8333, 0.5, 0.2548], ["H", 0.0, 0.8333, 0.2548], ["H", 1.0, 0.3333, 0.2548], ["Mg", 0.5909, 0.1024, 0.7004], ["O", 0.1568, 0.426, 0.7356], ["Mg", 0.9897, 0.823, 0.9378], ["O", 0.5006, 0.678, 0.9159], ["O", 0.896, 0.5195, 0.7499], ["O", 0.2675, 0.6127, 0.6293], ["Mg", 0.7757, 0.0678, 0.7362], ["Mg", 0.8394, 0.5017, 0.941], ["O", 0.0126, 0.2316, 0.6834], ["O", 0.828, 0.1538, 0.9591], ["O", 0.1108, 0.1771, 0.8517], ["O", 0.4431, 0.3144, 0.843], ["O", 0.9648, 0.7199, 0.7951], ["O", 0.0148, 0.0023, 0.9618], ["O", 0.4579, 0.1476, 0.7547], ["Dy", 0.0323, 0.2, 0.8085], ["O", 0.8874, 0.9695, 0.807], ["O", 0.0746, 0.8952, 0.8543], ["Mg", 0.6179, 0.7099, 0.6548], ["O", 0.1936, 0.5209, 0.9178], ["O", 0.4998, 0.0185, 0.9601], ["Dy", 0.2803, 0.0208, 0.7166], ["O", 0.6307, 0.4006, 0.9071], ["O", 0.8538, 0.2083, 0.6323], ["O", 0.1448, 0.9757, 0.9136], ["Mg", 0.1904, 0.3223, 0.8802], ["O", 0.4002, 0.9166, 0.702], ["Dy", 0.9846, 0.8243, 0.6561], ["Mg", 0.4325, 0.3333, 0.7051], ["Mg", 0.858, 0.0005, 0.9428], ["O", 0.3007, 0.5125, 0.8623], ["Dy", 0.2733, 0.6615, 0.8305], ["Mg", 0.0966, 0.2265, 0.725], ["O", 0.8774, 0.445, 0.6764], ["Mg", 0.3097, 0.9781, 0.9433], ["Dy", 0.6687, 0.877, 0.7946], ["O", 0.7113, 0.4007, 0.7929], ["O", 0.992, 0.0072, 0.6353], ["Dy", 0.9883, 0.9906, 0.8831], ["O", 0.7692, 0.7492, 0.7607], ["O", 0.6798, 0.3331, 0.9614], ["O", 0.7609, 0.235, 0.7252], ["Dy", 0.3537, 0.4766, 0.9342], ["Mg", 0.3344, 0.2288, 0.7671], ["O", 0.5871, 0.9327, 0.7559], ["O", 0.4543, 0.6913, 0.6751], ["O", 0.4793, 0.6857, 0.8093], ["O", 0.2028, 0.4414, 0.8076], ["O", 0.6931, 0.8704, 0.6317], ["O", 0.6373, 0.3162, 0.6321], ["O", 0.8384, 0.8565, 0.9151], ["Dy", 0.3245, 0.5473, 0.7677], ["O", 0.3191, 0.1634, 0.6318], ["O", 0.4725, 0.9812, 0.6353], ["O", 0.9925, 0.6614, 0.9104], ["O", 0.4244, 0.4232, 0.7799], ["Mg", 0.9504, 0.7168, 0.8351], ["O", 0.3454, 0.168, 0.9588], ["Dy", 0.9996, 0.9236, 0.7728], ["Mg", 0.4737, 0.1524, 0.6475], ["Mg", 0.463, 0.2817, 0.8837], ["Mg", 0.6907, 0.1949, 0.9341], ["O", 0.1812, 0.1281, 0.7939], ["O", 0.6219, 0.4629, 0.7178], ["Mg", 0.3514, 0.5074, 0.6477], ["O", 0.5264, 0.5055, 0.9609], ["O", 0.5265, 0.5355, 0.6327], ["Dy", 0.8298, 0.4696, 0.8786], ["Mg", 0.7378, 0.2319, 0.8127], ["Mg", 0.3053, 0.5367, 0.7028], ["O", 0.3133, 0.8149, 0.9212], ["O", 0.6916, 0.2781, 0.8504], ["O", 0.4601, 0.6487, 0.7306], ["O", 0.0062, 0.5066, 0.9621], ["O", 0.0337, 0.1741, 0.9107], ["O", 0.837, 0.6345, 0.6313], ["O", 0.1494, 0.8194, 0.9622], ["O", 0.3678, 0.8062, 0.8657], ["O", 0.2416, 0.6896, 0.7837], ["O", 0.1223, 0.9841, 0.6854], ["Dy", 0.0099, 0.5352, 0.7917], ["O", 0.2677, 0.2128, 0.7275], ["Dy", 0.1987, 0.8469, 0.884], ["Mg", 0.6801, 0.6955, 0.9365], ["O", 0.9502, 0.0801, 0.7484], ["Dy", 0.182, 0.1843, 0.6615], ["Dy", 0.6635, 0.3311, 0.7482], ["O", 0.0521, 0.6063, 0.8409], ["Dy", 0.0078, 0.3328, 0.935], ["O", 0.6481, 0.03, 0.8191], ["Dy", 0.5381, 0.0364, 0.8582], ["Dy", 0.7125, 0.4776, 0.6633], ["Dy", 0.0324, 0.4045, 0.6531], ["Dy", 0.4009, 0.4702, 0.8248], ["O", 0.16, 0.5668, 0.685], ["Mg", 0.5249, 0.3387, 0.9432], ["O", 0.3276, 0.3096, 0.908], ["O", 0.1542, 0.808, 0.6349], ["Mg", 0.7961, 0.6013, 0.7765], ["O", 0.6882, 0.9847, 0.6981], ["O", 0.8263, 0.6631, 0.959], ["Mg", 0.1372, 0.6602, 0.9366], ["O", 0.3692, 0.987, 0.8183], ["Mg", 0.6391, 0.401, 0.8302], ["Mg", 0.1759, 0.1499, 0.9366], ["Mg", 0.3432, 0.6552, 0.8911], ["Dy", 0.9736, 0.4405, 0.7169], ["Dy", 0.3214, 0.7837, 0.6604], ["O", 0.6744, 0.8464, 0.9608], ["O", 0.1746, 0.3374, 0.6314], ["Dy", 0.532, 0.8818, 0.9304], ["O", 0.4891, 0.2017, 0.6881], ["O", 0.7645, 0.5768, 0.8484], ["Dy", 0.8224, 0.0436, 0.6602], ["O", 0.767, 0.7167, 0.6798], ["O", 0.3305, 0.3936, 0.6816], ["O", 0.3715, 0.0743, 0.8756], ["O", 0.8497, 0.3555, 0.915], ["O", 0.1806, 0.3258, 0.9618], ["Dy", 0.6649, 0.6727, 0.7216], ["Mg", 0.5101, 0.8354, 0.7162], ["Dy", 0.3739, 0.9303, 0.7757], ["O", 0.1875, 0.9167, 0.7549], ["O", 0.6312, 0.0511, 0.9029], ["O", 0.9175, 0.3079, 0.7972], ["Dy", 0.2607, 0.0908, 0.8347]]}, "definitions": "The barrier for holes is the channel's valence edge less the insulator's, and that for electrons is the insulator's conduction edge less the channel's. By our own rule, the glass's valence edge passes over one filled level for every 20 anions, which in oxides usually puts it 0.2 to 0.7 eV under the highest, and with nitrogen can put it further. Its conduction edge passes over up to as many empty levels that are spread over fewer than ten atoms.", "run_times": ["r²SCAN and HSE06 on the channel's crystal in our DFT code (4 atoms): 11 s on 16 vCPUs (Intel Xeon).", "melt, quench and vibrations of the glass with PET-MAD, 6 runs (108 atoms): 1,722 to 2,283 s each on 4 vCPUs (AMD EPYC).", "r²SCAN relaxation of the glass in our DFT code, 6 runs (108 atoms): 106 to 347 s each on 16 vCPUs (AMD EPYC, Intel Xeon).", "levels of the glass in our DFT code, once with HSE06 and twice with dielectric-dependent PBE0, 6 runs (108 atoms): 247 to 714 s each on 16 vCPUs (AMD EPYC, Intel Xeon).", "melt and quench of the insulator on the channel with PET-MAD, 10 runs (294 atoms): 1,310 to 3,561 s each on 16 vCPUs (AMD EPYC).", "r²SCAN relaxation of the stack in our DFT code, 10 runs (384 atoms): 302 to 1,383 s each on 16 vCPUs (AMD EPYC, Intel Xeon)."]}